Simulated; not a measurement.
{"formula": "SrLaMnTaO6", "space_group": "Pc", "property": "electric field gradients and quadrupole couplings", "method": {"name": "r²SCAN+U (U = 1.7 eV on Mn)", "program": "dft", "known_error": "In our tests on 74 crystals, none a known magnet or with a U, 83 quadrupole couplings lay typically 10% from the measured ones, but small ones can be far off, and in four salts with nearly degenerate d orbitals Fe's Mössbauer splittings were mostly 1.6 to 3 times too large."}, "notes": ["The gradients are for atoms at rest. Vzz is the tensor's principal value of largest size. A coupling is the size of eQVzz/h, for the isotope's tabulated quadrupole moment Q (Stone, IAEA, INDC(NDS)-0833, 2021). A site's number counts its element's sites in the structure's order.", "Spin–orbit coupling is left out, which can move the gradients at and beside Ta. In our tests it moved some heavy elements' by next to nothing, and Bi's in Bi₂Se₃ by over half.", "The gradients are those of the magnetic state, whose order, uneven filling of the orbitals or slight distortion can give a site a gradient or an asymmetry that the structure's symmetry forbids. Where it makes a site's atoms differ, the largest is given. An NQR line leaves out the hyperfine field of that order, which would split it.", "The remaining notes are on the crystal's structure and ground state.", "In our tests on oxides of divalent Mn or Ni, the gap in r²SCAN with a U was mostly too narrow, by up to 1.8 eV.", "r²SCAN+U can choose the wrong magnetic order, or give one to a crystal that really has none."], "caution": "Some of these results are doubtful; see the notes after them.", "structure": {"cell": {"a": 5.681, "b": 5.791, "c": 9.863, "beta": 125.13}, "sites": [["Sr", "2a", 0, 0.2137, 0], ["La", "2a", 0.4795, 0.2973, 0.4973], ["Mn", "2a", 0.2414, 0.2455, 0.7498], ["Ta", "2a", 0.7424, 0.2467, 0.2502], ["O", "2a", 0.0751, 0.0564, 0.2978], ["O", "2a", 0.4303, 0.4508, 0.2131], ["O", "2a", 0.5089, 0.038, 0.7021], ["O", "2a", 0.5799, 0.2793, 0.0124], ["O", "2a", 0.8865, 0.2251, 0.4894], ["O", "2a", 0.9933, 0.48, 0.7975]], "relaxed_in": "r²SCAN+U (U = 1.7 eV on Mn)", "starting_structure": "a calculated one from the Materials Project"}, "values": {"sites": {"Sr": {"Vzz_1e21_V_per_m2": -4.86, "asymmetry": 0.38, "isotope": "87Sr", "quadrupole_coupling_size_MHz": 35.9, "highest_NQR_line_MHz": 5.91}, "La": {"Vzz_1e21_V_per_m2": -10.8, "asymmetry": 0.34, "isotope": "139La", "quadrupole_coupling_size_MHz": 53.6, "highest_NQR_line_MHz": 11.4}, "Mn": {"Vzz_1e21_V_per_m2": 0.58, "asymmetry": 0.94, "Vzz_axis": "at 73° to its shortest bond (to O)", "isotope": "55Mn", "quadrupole_coupling_size_MHz": 4.61, "highest_NQR_line_MHz": 1.23}, "Ta": {"Vzz_1e21_V_per_m2": -3.2, "asymmetry": 0.84, "isotope": "181Ta", "quadrupole_coupling_size_MHz": 246, "highest_NQR_line_MHz": 48.7}, "O1": {"Vzz_1e21_V_per_m2": 1.49, "asymmetry": 0.65, "isotope": "17O", "quadrupole_coupling_size_MHz": 0.924, "highest_NQR_line_MHz": 0.259}, "O2": {"Vzz_1e21_V_per_m2": -1.83, "asymmetry": 0.47, "isotope": "17O", "quadrupole_coupling_size_MHz": 1.13, "highest_NQR_line_MHz": 0.327}, "O3": {"Vzz_1e21_V_per_m2": 1.39, "asymmetry": 0.58, "isotope": "17O", "quadrupole_coupling_size_MHz": 0.861, "highest_NQR_line_MHz": 0.244}, "O4": {"Vzz_1e21_V_per_m2": -1.5, "asymmetry": 0.5, "isotope": "17O", "quadrupole_coupling_size_MHz": 0.928, "highest_NQR_line_MHz": 0.266}, "O5": {"Vzz_1e21_V_per_m2": 1.54, "asymmetry": 0.14, "isotope": "17O", "quadrupole_coupling_size_MHz": 0.953, "highest_NQR_line_MHz": 0.285}, "O6": {"Vzz_1e21_V_per_m2": -2.14, "asymmetry": 0.24, "isotope": "17O", "quadrupole_coupling_size_MHz": 1.33, "highest_NQR_line_MHz": 0.393}}}, "ground_state": {"method": "r²SCAN+U", "program": "dft", "energy_above_hull_meV_per_atom": 0, "magnetic_order": "antiferromagnetic"}, "notes_on_the_results": {"notes": ["By Löwdin's projections, Mn's d orbitals hold 5.23 electrons, and dxy + dx²−y² − (dxz + dyz)/2 − dz² is 0.00, with z along the axis of Vzz. These counts move charge from anions to cations, so they compare only between sites with like neighbours, and to about 0.03 electron. A positive imbalance makes Vzz more positive, but uneven p orbitals, which aren't counted, often outweigh it.", "Where the asymmetry is near 1, Vzz's sign and axis say little."]}, "run_times": {"this_property": ["r²SCAN+U single point with electric field gradients (40 atoms, 96 k-points, spin-polarised): 3.6 min on 16 vCPUs (AMD EPYC).", "r²SCAN+U single point (40 atoms, 96 k-points, spin-polarised): 4.2 min on 16 vCPUs (AMD EPYC).", "Together these used 2.1 vCPU-hours."]}}